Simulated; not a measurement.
{"series": "A free film of polar orthorhombic (Pca2₁) HfO2 with (101) faces, 8 layers of cations thick, at its crystal's own lattice, with n × (F⁻ added on the polarisation's positive face and O replaced by F on its negative one) in the cell", "what_changes": "the number n", "about": "These values are gathered from the members' own records, and the series may have further members that aren't given here. A pair of members is compared in the methods that have both. The methods disagree on it if two put it in opposite orders, each by more than any stated margin, and it's otherwise too close to tell if one is within that margin. Signs are counted likewise. A percentage is null where the mean size is within the margin. Agreement between methods doesn't show that they're right.", "quantities": [{"quantity": "the film's energy over the compound's usual crystal, against free HF and H2O at 0 K, in meV per cation", "methods_and_checks": ["Single points, in VASP unless another code is named, on r²SCAN+rVV10 structures that the learned potential PET-MAD searched, at 0 K with static nuclei. One-shot HSE06 is HSE06's energy and levels on r²SCAN+rVV10's orbitals, without self-consistency. It hasn't been checked against measurements. A search with twice the effort, from another seed, found a lower form, by over 0.02 J/m², in 3 of 34 films with an ending or moved ions that keep their phase. The largest gain was 0.09 J/m², or 8% of their mean surface energy. The records give the forms so found, but a film with no such start may have missed as much."], "members": [{"member": "n = 1", "note": "The bare film that its change counts from is only metastable, 0.27 J/m² over one that has left the phase, in r²SCAN+rVV10.", "r²SCAN+rVV10": 435.3, "r²SCAN": 382.7, "PBEsol": 363.4, "LDA": 409.8, "one-shot HSE06": 364.1, "HSE06": 363.4}, {"member": "n = 2", "note": "A film that we count as having left this phase is 0.02 J/m² lower in r²SCAN+rVV10. Its faces have over 11 μC/cm² of uncancelled charge. The bare film that its change counts from is only metastable, 0.27 J/m² over one that has left the phase, in r²SCAN+rVV10. It seems to have split into two opposed polar domains, so no shift is given.", "r²SCAN+rVV10": 308.0, "r²SCAN": 266.8, "PBEsol": 258.9, "LDA": 281.1, "one-shot HSE06": 270.5, "HSE06": 270.3}], "agreement": {"margin": 3.0, "all methods": {"on_each_member's_sign": {"agree": 2, "disagree": 0}, "on_each_pair's_order": {"agree": 1, "disagree": 0}}, "r²SCAN against r²SCAN+rVV10": {"on_each_member's_sign": {"agree": 2, "disagree": 0}, "on_each_pair's_order": {"agree": 1, "disagree": 0}, "mean_difference": -46.9, "mean_absolute_difference_as_percent_of_the_mean_size": 12.6, "mean_absolute_difference_in_changes_between_members_as_percent_of_their_mean_size": 9.0}, "PBEsol against r²SCAN+rVV10": {"on_each_member's_sign": {"agree": 2, "disagree": 0}, "on_each_pair's_order": {"agree": 1, "disagree": 0}, "mean_difference": -60.5, "mean_absolute_difference_as_percent_of_the_mean_size": 16.3, "mean_absolute_difference_in_changes_between_members_as_percent_of_their_mean_size": 17.9}, "LDA against r²SCAN+rVV10": {"on_each_member's_sign": {"agree": 2, "disagree": 0}, "on_each_pair's_order": {"agree": 1, "disagree": 0}, "mean_difference": -26.2, "mean_absolute_difference_as_percent_of_the_mean_size": 7.0, "mean_absolute_difference_in_changes_between_members_as_percent_of_their_mean_size": 1.1}, "one-shot HSE06 against r²SCAN+rVV10": {"on_each_member's_sign": {"agree": 2, "disagree": 0}, "on_each_pair's_order": {"agree": 1, "disagree": 0}, "mean_difference": -54.3, "mean_absolute_difference_as_percent_of_the_mean_size": 14.6, "mean_absolute_difference_in_changes_between_members_as_percent_of_their_mean_size": 26.5}, "HSE06 against r²SCAN+rVV10": {"on_each_member's_sign": {"agree": 2, "disagree": 0}, "on_each_pair's_order": {"agree": 1, "disagree": 0}, "mean_difference": -54.8, "mean_absolute_difference_as_percent_of_the_mean_size": 14.7, "mean_absolute_difference_in_changes_between_members_as_percent_of_their_mean_size": 26.9}}}, {"quantity": "the film's gap, in eV", "methods_and_checks": ["Single points, in VASP unless another code is named, on r²SCAN+rVV10 structures that the learned potential PET-MAD searched, at 0 K with static nuclei. One-shot HSE06 is HSE06's energy and levels on r²SCAN+rVV10's orbitals, without self-consistency. The crystals' ionisation energies in HSE06, one-shot or self-consistent, against 9 from photoemission on oxides and GaN: 7% off on average (our mark is 10%), and 3 are too large in size; the changes between them are 71% off (mark 50%), and 24 of 27 go the right way. This missed our marks. A search with twice the effort, from another seed, found a lower form, by over 0.02 J/m², in 3 of 34 films with an ending or moved ions that keep their phase. The largest gain was 0.09 J/m², or 8% of their mean surface energy. The records give the forms so found, but a film with no such start may have missed as much. One-shot gaps are wider than self-consistent ones by 10% in TiO2, 32% in CeO2, and within 5% of them in our other compounds that had both."], "members": [{"member": "n = 1", "note": "The bare film that its change counts from is only metastable, 0.27 J/m² over one that has left the phase, in r²SCAN+rVV10.", "r²SCAN+rVV10": 4.39, "one-shot HSE06": 5.47, "HSE06": 5.35}, {"member": "n = 2", "note": "A film that we count as having left this phase is 0.02 J/m² lower in r²SCAN+rVV10. Its faces have over 11 μC/cm² of uncancelled charge. The bare film that its change counts from is only metastable, 0.27 J/m² over one that has left the phase, in r²SCAN+rVV10. It seems to have split into two opposed polar domains, so no shift is given.", "r²SCAN+rVV10": 4.18, "one-shot HSE06": 5.14, "HSE06": 4.94}], "agreement": {"margin": 0.05, "all methods": {"on_each_member's_sign": {"agree": 2, "disagree": 0}, "on_each_pair's_order": {"agree": 1, "disagree": 0}}, "one-shot HSE06 against r²SCAN+rVV10": {"on_each_member's_sign": {"agree": 2, "disagree": 0}, "on_each_pair's_order": {"agree": 1, "disagree": 0}, "mean_difference": 1.02, "mean_absolute_difference_as_percent_of_the_mean_size": 23.8, "mean_absolute_difference_in_changes_between_members_as_percent_of_their_mean_size": 57.1}, "HSE06 against r²SCAN+rVV10": {"on_each_member's_sign": {"agree": 2, "disagree": 0}, "on_each_pair's_order": {"agree": 1, "disagree": 0}, "mean_difference": 0.86, "mean_absolute_difference_as_percent_of_the_mean_size": 20.1, "mean_absolute_difference_in_changes_between_members_as_percent_of_their_mean_size": 95.2}}}, {"quantity": "the energy of the change from the bare film, against free HF and H2O at 0 K, in eV for each pair of charges", "methods_and_checks": ["Single points, in VASP unless another code is named, on r²SCAN+rVV10 structures that the learned potential PET-MAD searched, at 0 K with static nuclei. One-shot HSE06 is HSE06's energy and levels on r²SCAN+rVV10's orbitals, without self-consistency. It hasn't been checked against measurements. A search with twice the effort, from another seed, found a lower form, by over 0.02 J/m², in 3 of 34 films with an ending or moved ions that keep their phase. The largest gain was 0.09 J/m², or 8% of their mean surface energy. The records give the forms so found, but a film with no such start may have missed as much."], "members": [{"member": "n = 1", "note": "The bare film that its change counts from is only metastable, 0.27 J/m² over one that has left the phase, in r²SCAN+rVV10.", "r²SCAN+rVV10": -4.518, "r²SCAN": -4.396, "PBEsol": -4.094, "LDA": -4.243, "one-shot HSE06": -4.099, "HSE06": -4.083}, {"member": "n = 2", "note": "A film that we count as having left this phase is 0.02 J/m² lower in r²SCAN+rVV10. Its faces have over 11 μC/cm² of uncancelled charge. The bare film that its change counts from is only metastable, 0.27 J/m² over one that has left the phase, in r²SCAN+rVV10. It seems to have split into two opposed polar domains, so no shift is given.", "r²SCAN+rVV10": -3.277, "r²SCAN": -3.125, "PBEsol": -2.883, "LDA": -3.151, "one-shot HSE06": -2.798, "HSE06": -2.786}], "agreement": {"margin": 0.03, "all methods": {"on_each_member's_sign": {"agree": 2, "disagree": 0}, "on_each_pair's_order": {"agree": 1, "disagree": 0}}, "r²SCAN against r²SCAN+rVV10": {"on_each_member's_sign": {"agree": 2, "disagree": 0}, "on_each_pair's_order": {"agree": 1, "disagree": 0}, "mean_difference": 0.137, "mean_absolute_difference_as_percent_of_the_mean_size": 3.5, "mean_absolute_difference_in_changes_between_members_as_percent_of_their_mean_size": 2.4}, "PBEsol against r²SCAN+rVV10": {"on_each_member's_sign": {"agree": 2, "disagree": 0}, "on_each_pair's_order": {"agree": 1, "disagree": 0}, "mean_difference": 0.409, "mean_absolute_difference_as_percent_of_the_mean_size": 10.5, "mean_absolute_difference_in_changes_between_members_as_percent_of_their_mean_size": 2.4}, "LDA against r²SCAN+rVV10": {"on_each_member's_sign": {"agree": 2, "disagree": 0}, "on_each_pair's_order": {"agree": 1, "disagree": 0}, "mean_difference": 0.2, "mean_absolute_difference_as_percent_of_the_mean_size": 5.1, "mean_absolute_difference_in_changes_between_members_as_percent_of_their_mean_size": 12.0}, "one-shot HSE06 against r²SCAN+rVV10": {"on_each_member's_sign": {"agree": 2, "disagree": 0}, "on_each_pair's_order": {"agree": 1, "disagree": 0}, "mean_difference": 0.449, "mean_absolute_difference_as_percent_of_the_mean_size": 11.5, "mean_absolute_difference_in_changes_between_members_as_percent_of_their_mean_size": 4.8}, "HSE06 against r²SCAN+rVV10": {"on_each_member's_sign": {"agree": 2, "disagree": 0}, "on_each_pair's_order": {"agree": 1, "disagree": 0}, "mean_difference": 0.463, "mean_absolute_difference_as_percent_of_the_mean_size": 11.9, "mean_absolute_difference_in_changes_between_members_as_percent_of_their_mean_size": 4.5}}}, {"quantity": "the vacuum's level beside the polarisation's negative face, over that beside its positive one, in eV", "methods_and_checks": ["Single points, in VASP unless another code is named, on r²SCAN+rVV10 structures that the learned potential PET-MAD searched, at 0 K with static nuclei. One-shot HSE06 is HSE06's energy and levels on r²SCAN+rVV10's orbitals, without self-consistency. It hasn't been checked against measurements. A search with twice the effort, from another seed, found a lower form, by over 0.02 J/m², in 3 of 34 films with an ending or moved ions that keep their phase. The largest gain was 0.09 J/m², or 8% of their mean surface energy. The records give the forms so found, but a film with no such start may have missed as much."], "members": [{"member": "n = 1", "note": "The bare film that its change counts from is only metastable, 0.27 J/m² over one that has left the phase, in r²SCAN+rVV10.", "r²SCAN+rVV10": 0.61, "r²SCAN": 0.61, "PBEsol": 0.58, "LDA": 0.58}, {"member": "n = 2", "note": "A film that we count as having left this phase is 0.02 J/m² lower in r²SCAN+rVV10. Its faces have over 11 μC/cm² of uncancelled charge. The bare film that its change counts from is only metastable, 0.27 J/m² over one that has left the phase, in r²SCAN+rVV10. It seems to have split into two opposed polar domains, so no shift is given.", "r²SCAN+rVV10": -2.07, "r²SCAN": -2.08, "PBEsol": -1.94, "LDA": -1.91}], "agreement": {"margin": 0.05, "all methods": {"on_each_member's_sign": {"agree": 2, "disagree": 0}, "on_each_pair's_order": {"agree": 1, "disagree": 0}}, "r²SCAN against r²SCAN+rVV10": {"on_each_member's_sign": {"agree": 2, "disagree": 0}, "on_each_pair's_order": {"agree": 1, "disagree": 0}, "mean_difference": -0.005, "mean_absolute_difference_as_percent_of_the_mean_size": 0.4, "mean_absolute_difference_in_changes_between_members_as_percent_of_their_mean_size": 0.4}, "PBEsol against r²SCAN+rVV10": {"on_each_member's_sign": {"agree": 2, "disagree": 0}, "on_each_pair's_order": {"agree": 1, "disagree": 0}, "mean_difference": 0.05, "mean_absolute_difference_as_percent_of_the_mean_size": 6.0, "mean_absolute_difference_in_changes_between_members_as_percent_of_their_mean_size": 6.0}, "LDA against r²SCAN+rVV10": {"on_each_member's_sign": {"agree": 2, "disagree": 0}, "on_each_pair's_order": {"agree": 1, "disagree": 0}, "mean_difference": 0.065, "mean_absolute_difference_as_percent_of_the_mean_size": 7.1, "mean_absolute_difference_in_changes_between_members_as_percent_of_their_mean_size": 7.1}}}]}